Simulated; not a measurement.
{"formula": "C12H8O14Sr2", "space_group": "P-1", "property": "Seebeck coefficient against doping and temperature", "of": {"carriers": "holes"}, "method": {"name": "Boltzmann equation at a constant relaxation time, on r²SCAN's bands with spin–orbit coupling and without rVV10", "program": "The DFT code and BoltzTraP2 26.3.1", "known_error": "In our only tests with gaps over 1 eV in r²SCAN, on three oxides and TiCoSb, whose gaps reach 2.2 eV, it fell short of all 14 measured coefficients, typically by a third."}, "notes": ["BoltzTraP2 interpolated the bands from 157 k-points that symmetry leaves distinct, and misses further points near the edges by about 1 meV.", "Each mass is that of one parabolic band with as many holes and the same conductivity or Seebeck coefficient.", "While one sign of carrier conducts, the coefficient depends on how the relaxation time changes with energy, and not on its length. The second set of values has scattering in proportion to the density of states, which in doped crystals missed measurements by more, nearly always falling short, and sometimes had the wrong sign.", "The highest power factor is sought among the dopings of 10¹⁷ to 10²¹ per cm³ that give the coefficient the carriers' own sign, and leave the Fermi level within 0.5 eV of the gap.", "Doping only moves the Fermi level in the static crystal's bands, which is crude at 10²¹ per cm³. Phonon drag and polarons are left out, and whether the crystal can be so doped or so heated isn't calculated.", "The remaining notes are on the crystal's structure and ground state.", "The gap in r²SCAN+rVV10 is typically 20 to 30% too narrow, by our tests."], "caution": "Some of these results are doubtful; see the notes after them.", "structure": {"cell": {"a": 7.002, "b": 7.718, "c": 7.965, "alpha": 99.12, "beta": 107.92, "gamma": 103.03}, "sites": [["Sr", "2i", 0.1628, 0.3507, 0.3682], ["H", "2i", 0.1208, 0.9075, 0.3912], ["H", "2i", 0.158, 0.6646, 0.1381], ["H", "2i", 0.385, 0.6879, 0.2752], ["H", "2i", 0.4414, 0.2899, 0.9362], ["C", "2i", 0.027, 0.9333, 0.0616], ["C", "2i", 0.291, 0.0291, 0.6392], ["C", "2i", 0.3515, 0.6638, 0.7122], ["C", "2i", 0.3948, 0.0065, 0.8232], ["C", "2i", 0.4246, 0.8401, 0.857], ["C", "2i", 0.4693, 0.1636, 0.9659], ["O", "2i", 0.0195, 0.7768, 0.9857], ["O", "2i", 0.0745, -0.0023, 0.2303], ["O", "2i", 0.1715, 0.5582, 0.6776], ["O", "2i", 0.1631, 0.8791, 0.5174], ["O", "2i", 0.2401, 0.6125, 0.2293], ["O", "2i", 0.3261, 0.1811, 0.6063], ["O", "2i", 0.4767, 0.629, 0.638]], "relaxed_in": "r²SCAN+rVV10", "starting_structure": "a measured one from the Crystallography Open Database"}, "values": {"net_doping_per_cm3": [1e+18, 1e+19, 1e+20, 1e+21], "seebeck_coefficient_microvolt_per_K": {"300 K": [634, 436, 243, 68], "600 K": [700, 502, 304, 106], "900 K": [730, 532, 333, 131]}, "seebeck_coefficient_with_scattering_by_density_of_states_microvolt_per_K": {"300 K": [565, 368, 180, 30], "600 K": [654, 455, 259, 68], "900 K": [696, 497, 299, 99]}, "seebeck_coefficient_by_axis_microvolt_per_K": {"best conducting": {"300 K": [639, 441, 247, 71], "600 K": [704, 505, 307, 109], "900 K": [732, 534, 335, 133]}, "second": {"300 K": [632, 434, 241, 63], "600 K": [696, 497, 299, 99], "900 K": [725, 526, 327, 124]}, "third": {"300 K": [574, 376, 181, 22], "600 K": [668, 470, 274, 108], "900 K": [732, 534, 337, 157]}}, "conductivity_over_relaxation_time_1e18_per_ohm_m_s": {"300 K": [0.011, 0.11, 1.0, 7.7], "600 K": [0.007, 0.069, 0.67, 5.1], "900 K": [0.0045, 0.045, 0.44, 3.4]}, "conductivity_over_relaxation_time_by_axis_1e18_per_ohm_m_s": {"best conducting": {"300 K": [0.022, 0.22, 2.2, 17], "600 K": [0.015, 0.15, 1.4, 11], "900 K": [0.0096, 0.096, 0.94, 7.5]}, "second": {"300 K": [0.0086, 0.086, 0.83, 5.9], "600 K": [0.0054, 0.053, 0.52, 3.8], "900 K": [0.0034, 0.033, 0.33, 2.5]}, "third": {"300 K": [0.0017, 0.017, 0.15, 0.49], "600 K": [0.00072, 0.0072, 0.067, 0.4], "900 K": [0.00043, 0.0043, 0.042, 0.31]}}, "fermi_level_below_the_valence_band_top_eV": {"300 K": [-0.13, -0.07, 0.0, 0.09], "600 K": [-0.32, -0.2, -0.08, 0.06], "900 K": [-0.54, -0.36, -0.18, 0.02]}, "conductivity_mass_in_electron_masses": {"300 K": [2.6, 2.6, 2.7, 3.7], "600 K": [4.1, 4.1, 4.2, 5.5], "900 K": [6.3, 6.3, 6.5, 8.2]}, "seebeck_mass_in_electron_masses": {"300 K": [3.0, 3.0, 3.0, 2.3], "600 K": [2.5, 2.5, 2.4, 1.9], "900 K": [2.1, 2.1, 2.1, 1.7]}, "highest_power_factor_over_relaxation_time_1e10_W_per_m_K2_s": {"300 K": 7.2, "600 K": 8.4, "900 K": 7.3}, "doping_at_that_power_factor_per_cm3": {"300 K": 3e+20, "600 K": 4e+20, "900 K": 5e+20}, "seebeck_coefficient_at_that_power_factor_microvolt_per_K": {"300 K": 167, "600 K": 192, "900 K": 200}, "gap_of_these_bands_eV": 2.9}, "ground_state": {"method": "r²SCAN+rVV10", "program": "dft", "energy_above_hull_meV_per_atom": 104, "magnetic_order": "none"}, "notes_on_the_results": {"notes": ["The bands have a gap of 2.90 eV, against a gap of 2.90 eV without spin–orbit coupling.", "Within 0.3 eV of their top, the valence bands have maxima at the zone-boundary point k = (0, 0, 0.5) (one valley) and at the zone-boundary point k = (0.5, −0.5, 0) (one valley, 0.21 eV lower). Here k is in the reciprocal axes of the conventional cell. Valleys with a barrier of under 15 meV between them count as one.", "The values without an axis are for grains of all orientations side by side. In so low a symmetry the axes are the conductivity's principal ones, which are found anew at each doping and temperature. It can conduct under 5% as well along the third as it does at best, so the coefficient there is of little use."]}, "run_times": {"this_property": ["r²SCAN single point, 2 runs (36 atoms): 9 s (36 k-points) and 15 s (96 k-points) on 16 vCPUs (AMD EPYC).", "r²SCAN single point with band energies, 2 runs (36 atoms, 36 k-points): 11 s (bands at 14 k-points) and 24 s (bands at 115 k-points) on 16 vCPUs (AMD EPYC).", "r²SCAN+SOC single point with band energies, 2 runs (36 atoms, 36 k-points): 64 s (bands at 147 k-points) and 72 s (bands at 50 k-points) on 16 vCPUs.", "BoltzTraP2, band interpolation and Boltzmann transport (36 atoms, 12 bands, 157 irreducible k-points): 5 s on 4 vCPUs (AMD EPYC).", "BoltzTraP2, band interpolation and search for valleys (36 atoms, 12 bands, 157 irreducible k-points): 2 s on 4 vCPUs (AMD EPYC).", "Together these used 52 vCPU-minutes."]}}